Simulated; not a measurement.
{"formula": "BaUTaO6", "space_group": "P-31c", "property": "relaxed structure and formation energy", "method": {"name": "r²SCAN+U (U = 1 eV on uranium)", "program": "dft", "known_error": "On oxides and halides of Ce and uranium in our tests, it missed measured formation enthalpies by 0.04 eV per atom on average."}, "notes": ["A learned potential took the relaxation's first steps, and DFT finished it. No distortion of lower symmetry was looked for, except any that an order of spins or orbitals brings, so the crystal may be unstable against one.", "The values with spin–orbit coupling rest on a further run, with no atom moved and the spins started along c. All the others leave it out.", "The hull is built from a list of measured and predicted phases of these elements, in the same method. Most of those were relaxed by a learned potential and then loosely by DFT, which in a few left the potential's cell as it was.", "The energies of the metals with a U, and of O₂, F₂ and Cl₂, each have a shift that is fitted to measured formation enthalpies.", "The formation energy is relative to bcc Ba, uranium's fitted energy, bcc Ta and O₂'s fitted energy.", "Our list of phases has no other structure of this formula, so none was compared.", "The moments on uranium are the spins alone, without the orbital moment, which opposes the spin and is usually as large or larger. The real moments on uranium, and their order, may be quite different, or they may vanish.", "Uranium has no stable isotope, so this crystal is radioactive.", "The formation energy isn't corrected for spin–orbit coupling.", "In our tests on UO₂, CeO₂ and CeF₃, the gap in r²SCAN+U was about 1 to 3 eV too narrow (against the measured gaps in Chen and Kaltsoyannis, J. Phys. Chem. C 126, 11426, 2022; Lukens et al., Chemical Science, 2023; and Itoh et al., Journal of Luminescence, 2009).", "With spin–orbit coupling a gap in r²SCAN+U is usually too narrow, so it needn't be nearer the real one than the gap without.", "r²SCAN+U can choose the wrong magnetic order, or give one to a crystal that really has none."], "caution": "Some of these results are doubtful; see the notes after them.", "values": {"formation_energy_eV_per_atom": -3.42, "energy_above_hull_meV_per_atom": 35, "band_gap_eV": 2.3, "gap_is_direct": false, "least_direct_gap_eV": 2.31, "density_g_per_cm3": 7.08, "volume_Å3_per_atom": 17.0, "magnetic_order": "ferromagnetic", "kind_of_order_is_decided_in_this_method": false, "net_moment_μB_per_formula_unit": 1.0, "band_gap_with_spin_orbit_eV": 2.07, "dimensions_of_bonding": 3, "is_polar": false, "nearest_neighbours_Å": {"Ta–O": 2.0, "U–O": 2.15, "Ba–O": 2.73}, "neighbours": {"Ba": "6 O at 2.73 Å [BaO₆ octahedron, angles 86 to 94°]", "U": "6 O at 2.15 Å [UO₆ octahedron, angles 74 to 96°]", "Ta": "6 O at 2.00 Å [TaO₆ octahedron, angles 80 to 96°]", "O": "1 Ta at 2.00 Å, 1 U at 2.15 Å and 1 Ba at 2.73 Å"}, "shortest_distances_of_other_pairs_Å": {"U–Ta": 3.25}, "lowest_mixture_of_other_formulas": [{"formula": "BaTa2O6", "space_group": "Pbam", "share_of_atoms": 0.5, "formation_energy_eV_per_atom": -3.382, "structure_is_by_analogy": true}, {"formula": "BaU4O11", "space_group": "P6_322", "share_of_atoms": 0.296, "formation_energy_eV_per_atom": -3.521, "structure_is_by_analogy": true}, {"formula": "Ba2U2O7", "space_group": "Imma", "share_of_atoms": 0.204, "formation_energy_eV_per_atom": -3.538, "structure_is_from": "the Materials Project"}], "energy_above_that_mixture_meV_per_atom": 35}, "structure": {"cell": {"a": 5.631, "c": 11.145}, "sites": [["Ba", "2b", 0, 0, 0], ["U", "2c", "1/3", "2/3", 0.25], ["Ta", "2d", "2/3", "1/3", 0.25], ["O", "12i", 0.0205, 0.3919, 0.651]], "relaxed_in": "r²SCAN+U (U = 1 eV on uranium)", "before_relaxation": {"source": "a calculated one from the Alexandria database", "space_group": "P-31c", "cell": {"a": 5.659, "c": 11.328}, "sites": [["Ba", "2b", 0, 0, 0], ["U", "2c", "1/3", "2/3", 0.25], ["Ta", "2d", "2/3", "1/3", 0.25], ["O", "12i", 0.0189, 0.391, 0.6518]]}}, "notes_on_the_results": {"notes": ["The lowest orders that were compared lie within 1 meV per magnetic atom of each other, so in this method the crystal would order only below about 10 K, if at all, unless other pairs of spins couple more strongly.", "Through its 6 O, Ba shares corners with 6 U and 6 Ta. Through its 6 O, U shares edges with 3 Ta, and corners with 6 Ba. Through its 6 O, Ta shares edges with 3 U, and corners with 6 Ba.", "The magnetic order is undecided, since the lowest states are too close to rank with confidence.", "Occupations of the f shells' natural orbitals, out of 1 for each spin, with U = 1 eV on uranium: U, majority 0.99, 0.25, 0.20 × 2, 0.08, 0.07 × 2 and minority 0.20, 0.15 × 2, 0.08, 0.07 × 2, 0.01. These 5f orbitals are found without spin–orbit coupling, which would mix them, so the real states are combinations of them.", "The electrons with a U may settle in several states, and this is the lowest that a search found in this cell.", "The band gap is indirect, from Γ to M. Both edges of the gap belong to the majority spin. The least direct gap within one spin lies at M."]}, "run_times": {"relaxation_and_ground_state": ["The learned potential PET-OMat, first guess at the structure, which DFT may not use (18 atoms): 7 s on 4 vCPUs (AMD EPYC).", "r²SCAN+U single point, 6 runs (18 atoms, 32 k-points): from 13 s (light settings) to 48 s (spin-polarised) on 4 vCPUs (Intel Xeon), summing to 3.0 min.", "r²SCAN+U single point, 6 runs (spin-polarised): from 16 s (36 atoms, 16 k-points, light settings) to 48 s (18 atoms, 196 k-points) on 16 vCPUs, summing to 2.6 min.", "r²SCAN+U search for the lowest filling of the orbitals, 2 runs (18 atoms, 12 k-points, spin-polarised, light settings): 17 to 25 s each on 4 vCPUs (Intel Xeon).", "r²SCAN+U relaxation (18 atoms, 32 k-points, spin-polarised, 6 steps): 64 s on 16 vCPUs (Intel Xeon).", "r²SCAN+U single point with band energies, 2 runs (18 atoms, 196 k-points, spin-polarised): 28 s (bands at 9 k-points) and 29 s (bands at 36 k-points) on 16 vCPUs (Intel Xeon).", "r²SCAN+U single point with band energies (18 atoms, 32 k-points, bands at 12 k-points, spin-polarised): 28 s on 4 vCPUs (Intel Xeon).", "r²SCAN+U+SOC single point with band energies, 2 runs (18 atoms, 32 k-points): 2.3 min (bands at 12 k-points) and 12 min (with a search for the band edges over many further k-points) on 16 vCPUs (Intel Xeon).", "Together these used 5.3 vCPU-hours."]}}